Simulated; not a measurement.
{"formula": "Sr3PdGa10O20", "space_group": "C2/m", "property": "spin–orbit splittings at the band edges", "method": {"name": "r²SCAN with spin–orbit coupling", "program": "dft", "known_error": "In our tests on 11 semiconductors with no atom heavier than tellurium, r²SCAN's split-off energies were typically 5% under the measured ones (in Carrier and Wei, arXiv:cond-mat/0403409), while its gaps are usually too narrow, and its spin splittings have had only one test against measurement (Sakano et al., arXiv:1205.3005)."}, "notes": ["The bands, and so the gap, were made self-consistent with spin–orbit coupling, with no atom moved.", "The crystal has an inversion, which with time reversal keeps every level twofold, so no band's spins are split.", "Coordinates of k are in the reciprocal axes of the conventional cell.", "The remaining notes are on the crystal's structure and ground state.", "In our tests on compounds of Rh, Ir, Pd, Pt or Au with oxygen or a halogen, the gap in r²SCAN was typically 30 to 50% narrower than HSE06's, which may itself be too wide."], "values": {"r²SCAN_gap_without_the_coupling_eV": 2.45, "r²SCAN_gap_with_the_coupling_eV": 2.45, "valence_top_at": "zone-boundary point k = (1, 0, −0.5)", "conduction_bottom_at": "near k = (0.44, 0.5, 0.06)", "valence_spin_splitting_meV": 0, "valence_spin_splitting_coefficient_α_eV_Å": 0, "conduction_spin_splitting_meV": 0, "conduction_spin_splitting_coefficient_α_eV_Å": 0}, "structure": {"cell": {"a": 15.509, "b": 11.621, "c": 5.153, "beta": 108.75}, "sites": [["Sr", "2a", 0, 0, 0], ["Sr", "4i", 0.2749, 0, 0.291], ["Pd", "2b", 0, 0.5, 0], ["Ga", "4h", 0, 0.3672, 0.5], ["Ga", "8j", 0.1385, 0.2838, 0.168], ["Ga", "8j", 0.1424, 0.1361, 0.6549], ["O", "4i", 0.0943, 0, 0.4948], ["O", "4i", 0.4326, 0, 0.6019], ["O", "8j", 0.0752, 0.382, 0.8876], ["O", "8j", 0.0802, 0.2528, 0.4248], ["O", "8j", 0.1408, 0.1407, 0.011], ["O", "8j", 0.2407, 0.3632, 0.3493]], "relaxed_in": "r²SCAN", "starting_structure": "a guess, made by putting other elements into another crystal's structure, and relaxing or resizing it with learned potentials"}, "ground_state": {"method": "r²SCAN", "program": "dft", "energy_above_hull_meV_per_atom": 0, "magnetic_order": "none"}, "notes_on_the_results": {"notes": ["Without the coupling, neither edge is a threefold level that lies clear of the other bands, so no split-off energy is given."]}, "run_times": {"this_property": ["r²SCAN+SOC single point with band energies (34 atoms, 24 k-points, with a search for the band edges over many further k-points): 34 s on 16 vCPUs (AMD EPYC)."]}}